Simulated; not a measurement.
{"formula": "C14H9ClN2", "space_group": "P2_1", "property": "electric field gradients and quadrupole couplings", "method": {"name": "r²SCAN+rVV10", "program": "dft", "known_error": "In our tests on 74 crystals, 83 quadrupole couplings of various elements lay typically 10% from the measured ones, and within 25% four times in five, though small ones can be far off."}, "notes": ["The gradients are for atoms at rest. Vzz is the tensor's principal value of largest size. A coupling is the size of eQVzz/h, for the isotope's tabulated quadrupole moment Q (Stone, IAEA, INDC(NDS)-0833, 2021). A site's number counts its element's sites in the structure's order.", "Our tests had no ²H, and no ¹⁴N in a molecule. Where water or a CH₃, NH₃ or NH₄ group turns, a measured coupling is an average, and can be far smaller.", "The remaining notes are on the crystal's structure and ground state.", "In a crystal of molecules, the gap in r²SCAN+rVV10 was typically 35 to 45% narrower than by G₀W₀ in our tests."], "values": {"sites": {"C1": {"Vzz_1e21_V_per_m2": 3.36, "asymmetry": 0.48}, "C2": {"Vzz_1e21_V_per_m2": 2.46, "asymmetry": 0.77}, "C3": {"Vzz_1e21_V_per_m2": 2.91, "asymmetry": 0.31}, "C4": {"Vzz_1e21_V_per_m2": 3.1, "asymmetry": 0.17}, "C5": {"Vzz_1e21_V_per_m2": 2.33, "asymmetry": 0.77}, "C6": {"Vzz_1e21_V_per_m2": 2.79, "asymmetry": 0.41}, "C7": {"Vzz_1e21_V_per_m2": 2.45, "asymmetry": 0.53}, "C8": {"Vzz_1e21_V_per_m2": 2.23, "asymmetry": 0.05}, "C9": {"Vzz_1e21_V_per_m2": 3.11, "asymmetry": 0.1}, "C10": {"Vzz_1e21_V_per_m2": -3.51, "asymmetry": 0.62}, "C11": {"Vzz_1e21_V_per_m2": 3.23, "asymmetry": 0.12}, "C12": {"Vzz_1e21_V_per_m2": 2.92, "asymmetry": 0.13}, "C13": {"Vzz_1e21_V_per_m2": 3.05, "asymmetry": 0.14}, "C14": {"Vzz_1e21_V_per_m2": 3.18, "asymmetry": 0.14}, "H1": {"Vzz_1e21_V_per_m2": 2.81, "asymmetry": 0.04, "isotope": "2H", "quadrupole_coupling_size_MHz": 0.194, "highest_NQR_line_MHz": 0.147}, "H2": {"Vzz_1e21_V_per_m2": 2.6, "asymmetry": 0.08, "isotope": "2H", "quadrupole_coupling_size_MHz": 0.18, "highest_NQR_line_MHz": 0.139}, "H3": {"Vzz_1e21_V_per_m2": 2.74, "asymmetry": 0.08, "isotope": "2H", "quadrupole_coupling_size_MHz": 0.19, "highest_NQR_line_MHz": 0.146}, "H4": {"Vzz_1e21_V_per_m2": 2.82, "asymmetry": 0.05, "isotope": "2H", "quadrupole_coupling_size_MHz": 0.195, "highest_NQR_line_MHz": 0.149}, "H5": {"Vzz_1e21_V_per_m2": 2.9, "asymmetry": 0.04, "isotope": "2H", "quadrupole_coupling_size_MHz": 0.201, "highest_NQR_line_MHz": 0.152}, "H6": {"Vzz_1e21_V_per_m2": 2.89, "asymmetry": 0.06, "isotope": "2H", "quadrupole_coupling_size_MHz": 0.2, "highest_NQR_line_MHz": 0.153}, "H7": {"Vzz_1e21_V_per_m2": 2.86, "asymmetry": 0.06, "isotope": "2H", "quadrupole_coupling_size_MHz": 0.198, "highest_NQR_line_MHz": 0.151}, "H8": {"Vzz_1e21_V_per_m2": 2.88, "asymmetry": 0.05, "isotope": "2H", "quadrupole_coupling_size_MHz": 0.199, "highest_NQR_line_MHz": 0.152}, "H9": {"Vzz_1e21_V_per_m2": 2.9, "asymmetry": 0.05, "isotope": "2H", "quadrupole_coupling_size_MHz": 0.2, "highest_NQR_line_MHz": 0.153}, "N1": {"Vzz_1e21_V_per_m2": -9.91, "asymmetry": 0.33, "isotope": "14N", "quadrupole_coupling_size_MHz": 4.9, "highest_NQR_line_MHz": 4.08}, "N2": {"Vzz_1e21_V_per_m2": -9.78, "asymmetry": 0.39, "isotope": "14N", "quadrupole_coupling_size_MHz": 4.83, "highest_NQR_line_MHz": 4.09}, "Cl": {"Vzz_1e21_V_per_m2": 35.2, "asymmetry": 0.12, "Vzz_axis": "towards a neighbouring C", "isotope": "35Cl", "quadrupole_coupling_size_MHz": 69.4, "highest_NQR_line_MHz": 34.8}}}, "structure": {"cell": {"a": 9.313, "b": 4.698, "c": 12.283, "beta": 103.81}, "sites": [["C", "2a", 0.0224, 0, 0.3782], ["C", "2a", 0.0524, 0.7354, 0.8255], ["C", "2a", 0.0938, 0.9171, 0.2923], ["C", "2a", 0.0964, 0.8672, 0.9314], ["C", "2a", 0.1224, 0.8171, 0.7393], ["C", "2a", 0.205, 0.0705, 0.951], ["C", "2a", 0.2115, 0.6997, 0.312], ["C", "2a", 0.2333, 0.0277, 0.7599], ["C", "2a", 0.2551, 0.553, 0.4139], ["C", "2a", 0.273, 0.1487, 0.8646], ["C", "2a", 0.2831, 0.6371, 0.2267], ["C", "2a", 0.3663, 0.3489, 0.4291], ["C", "2a", 0.3936, 0.4335, 0.2422], ["C", "2a", 0.4359, 0.2879, 0.3436], ["H", "2a", 0.0429, 0.8081, 0.9974], ["H", "2a", 0.0541, 0.9047, 0.4612], ["H", "2a", 0.2032, 0.596, 0.4824], ["H", "2a", 0.2376, 0.1736, 0.0321], ["H", "2a", 0.2512, 0.7514, 0.1482], ["H", "2a", 0.2855, 0.0882, 0.6934], ["H", "2a", 0.3988, 0.2352, 0.508], ["H", "2a", 0.4481, 0.3898, 0.1753], ["H", "2a", 0.4779, 0.6277, 0.6448], ["N", "2a", 0.0552, 0.0357, 0.192], ["N", "2a", 0.0824, 0.6925, 0.6366], ["Cl", "2a", 0.4103, 0.4059, 0.8943]], "relaxed_in": "r²SCAN+rVV10", "starting_structure": "a measured one from the Crystallography Open Database"}, "ground_state": {"method": "r²SCAN+rVV10", "program": "dft", "energy_above_hull_meV_per_atom": 263, "magnetic_order": "none"}, "notes_on_the_results": {"notes": ["Among the atoms of Cl, Vzz lies along 2 different directions.", "By Löwdin's projections, Cl's p orbital along the axis of Vzz holds 1.27 electrons, and the two across it 1.93 each on average. These counts move charge from anions to cations, so they compare only between sites with like neighbours, and to about 0.03 electron. In our tests such counts followed large changes of a gradient, but not always those of about 10%.", "The remaining notes are on the crystal's structure and ground state.", "Its volume ends 6% smaller than in the measured structure from which it began. The calculation leaves out thermal and zero-point expansion."]}, "run_times": {"this_property": ["r²SCAN+rVV10 single point with electric field gradients (52 atoms, 72 k-points): 26 s on 16 vCPUs (AMD EPYC).", "r²SCAN+rVV10 single point (52 atoms, 72 k-points): 36 s on 16 vCPUs (AMD EPYC).", "Together these used 17 vCPU-minutes."]}}